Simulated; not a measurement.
{"formula": "NbRhGa", "space_group": "P-62m", "property": "orbital make-up of the electronic states", "method": {"name": "r²SCAN, with Löwdin's projections of the states", "program": "our DFT code", "known_error": "In our tests on 61 crystals, our DFT code and VASP agreed within 0.05 eV on a centre and 1 point on a share nine times in ten, but another choice of orbitals often changes a share by 10 to 60% of itself, and typically moves a centre by 0.1 eV, or by 0.3 for an early metal's d and 0.7 for a metal's p."}, "notes": ["Our DFT code projects the states on free atoms' orbitals, made orthogonal by Löwdin's method, and our own script averages over energy, so counts and shares are approximate.", "A shell's centre is the mean energy of the middle 80% of its filled states, over all its element's atoms, and its marks are the means around their 10% and 90% points. Its count includes its share of the bonds, so a formally empty shell has one too.", "Energies are from the Fermi level, and states are counted down to −12 eV, or −17 for Nb 4d, Ga 4s and Ga 4p. A shell may have gaps between its marks, so its centre is a mean and needn't be a level. Weight in a distant band can pull a mark far out, and the centre too.", "Densities of states are of both spins, and are converged to about 5%, except beside narrow peaks and in dips. Those at the Fermi level are averaged over about 0.1 eV, so beside a steep edge they take in its tail.", "The rest of the states lies in shells that aren't named, such as most elements' outer s, or in no orbital, as between the atoms. Most metals' empty p shells aren't projected on, so their neighbours' counts and shares take in part of that weight."], "caution": "The crystal's structure or ground state is in some doubt; see the notes after the results.", "structure": {"cell": {"a": 7.419, "c": 2.882}, "sites": [["Nb", "3f", 0.3656, 0, 0], ["Rh", "1a", 0, 0, 0], ["Rh", "2d", "1/3", "2/3", 0.5], ["Ga", "3g", 0.7031, 0, 0.5]], "relaxed_in": "r²SCAN", "starting_structure": "a calculated one from the Alexandria database"}, "values": {"filled_shells": {"Nb 4d": {"electrons_per_atom": 4.2, "centre_eV": -2.71, "lower_mark_eV": -5.8, "upper_mark_eV": -0.6}, "Rh 4d": {"electrons_per_atom": 8.2, "centre_eV": -3.35, "lower_mark_eV": -5.0, "upper_mark_eV": -1.6}, "Ga 4s": {"electrons_per_atom": 1.0, "centre_eV": -7.53, "lower_mark_eV": -9.3, "upper_mark_eV": -2.9}, "Ga 4p": {"electrons_per_atom": 2.3, "centre_eV": -3.56, "lower_mark_eV": -6.8, "upper_mark_eV": -0.9}}, "states_at_the_fermi_level_per_eV_per_atom": 0.51, "mean_states_per_eV_per_atom_in_ranges_from_the_fermi_level": {"−1.5 to 0 eV": 0.61, "−0.3 to 0 eV": 0.38, "0 to 0.3 eV": 0.43, "0 to 1.5 eV": 0.72}, "shares_at_the_fermi_level_percent": {"Nb 4d": 47, "Rh 4d": 30, "Ga 4p": 17, "Ga 4s": 1, "the rest": 5}, "states_at_the_fermi_level_per_eV_per_atom_of_its_element": {"Nb 4d": 0.72, "Rh 4d": 0.46, "Ga 4s": 0.014, "Ga 4p": 0.26}}, "ground_state": {"method": "r²SCAN", "program": "our DFT code", "energy_above_hull_meV_per_atom": 26, "magnetic_order": "none"}, "notes_on_the_results": {"notes": ["Within 1.5 eV of the Fermi level the density of states, per eV and atom and averaged over about 0.1 eV, is highest (1.37) at +1.15 eV. It stays above half of that from +0.88 to +1.38 eV. Within 1.5 eV of the Fermi level it is lowest (0.32) at −0.35 eV.", "The remaining notes are on the crystal's structure and ground state.", "The crystal lies 26 meV per atom above another structure of this formula, one from OQMD in space group P6_3/mmc."]}, "run_times": {"this_property": ["Our DFT code, r²SCAN single point with density of states (9 atoms, 432 k-points, 2,300-point k-mesh for the density of states): 90 s on 4 vCPUs (Intel Xeon)."]}}